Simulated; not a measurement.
{"formula": "ZrTaMo", "space_group": "Imma", "property": "Bader charges", "method": {"name": "r²SCAN, with Bader's analysis of the density", "program": "our DFT code", "known_error": "In our tests on over 100 crystals, our DFT code's and VASP's mean charges of an element differed by 0.01 e in the median, and by about 0.3 e at most, in perchlorates, where our DFT code's match a calculation with all the electrons."}, "notes": ["A Bader charge is not an oxidation state: in a salt it's usually smaller, and in an alloy it also counts how the atoms share the space.", "Our own script averages the atoms' charges, and gives any maximum of the density on a bond between two like atoms of a non-metal or metalloid to those atoms.", "Electrons between the atoms, as in an electride, count as an atom's unless the density has a maximum there.", "The values leave out spin–orbit coupling."], "structure": {"cell": {"a": 5.313, "b": 5.644, "c": 7.679}, "sites": [["Zr", "4e", 0, 0.25, 0.6237], ["Ta", "4a", 0, 0, 0], ["Mo", "4c", 0.25, 0.25, 0.25]], "relaxed_in": "r²SCAN", "starting_structure": "a calculated one from the Alexandria database"}, "values": {"mean_charges_e": {"Zr": 1.32, "Ta": -0.29, "Mo": -1.03}, "mean_basin_volumes_Å3": {"Zr": 15.7, "Ta": 20.4, "Mo": 21.5}}, "ground_state": {"method": "r²SCAN", "program": "our DFT code", "energy_above_hull_meV_per_atom": 30, "magnetic_order": "none"}, "run_times": {"this_property": ["Our DFT code, r²SCAN single point with Bader charges (6 atoms, 800 k-points): 22 s on 4 vCPUs (AMD EPYC)."]}}